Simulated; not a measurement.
{"formula": "V5Se4S4", "space_group": "C2/m", "property": "relaxed structure and formation energy", "method": {"name": "r²SCAN", "program": "dft", "known_error": "On compounds other than oxides and halides in our tests, it missed measured formation enthalpies by 0.06 eV per atom and volumes by 1.6% on average. Its competing phases and elements may have used any of our builds. Put on one zero, their energies agreed within 0.13 meV per atom in nine of ten, but about one magnetic run in fifty ended in another state."}, "notes": ["A learned potential took the relaxation's first steps, and DFT finished it. No distortion of lower symmetry was looked for, except any that an order of spins or orbitals brings, so the crystal may be unstable against one.", "The hull is built from a list of measured and predicted phases of these elements, in the same method. Most of those were relaxed by a learned potential and then loosely by DFT, which in a few left the potential's cell as it was.", "In our tests the cohesive energies of 22 transition metals missed by 0.4 eV per atom on average, and a compound carries its elements' errors in proportion.", "A label such as V1 counts that element's sites, in the structure's order.", "The formation energy is relative to bcc V, trigonal Se and orthorhombic S₈.", "Our list of phases has no other structure of this formula, so none was compared.", "r²SCAN can choose the wrong magnetic order, or give one to a crystal that really has none."], "caution": "Some of these results are doubtful; see the notes after them.", "values": {"formation_energy_eV_per_atom": -1.088, "energy_above_hull_meV_per_atom": 8, "cohesive_energy_eV_per_atom": 4.57, "band_gap_eV": 0.23, "gap_is_direct": true, "least_direct_gap_eV": 0.23, "density_g_per_cm3": 4.77, "volume_Å3_per_atom": 18.71, "magnetic_order": "ferromagnetic", "kind_of_order_is_decided_in_this_method": true, "net_moment_μB_per_formula_unit": 9.0, "dimensions_of_bonding": 3, "is_polar": false, "nearest_neighbours_Å": {"V–S": 2.39, "V–Se": 2.41}, "neighbours": {"V1": "4 S at 2.47 Å, 2 Se at 2.56 Å and 2 V at 3.05 Å [VS₄Se₂ octahedron, angles 84 to 96°]", "V2": "2 S at 2.44 Å, 4 Se (2 at 2.46 and 2 at 2.59 Å) and 3 V (1 at 3.03 and 2 at 3.15 Å) [VS₂Se₄ octahedron, angles 78 to 104°]", "V3": "4 S (2 at 2.39 and 2 at 2.50 Å), 2 Se at 2.41 and 2.60 Å and 3 V (1 at 3.05 and 2 at 3.15 Å) [VS₄Se₂ octahedron, angles 81 to 100°]", "Se1": "3 V (1 at 2.41 and 2 at 2.46 Å)", "Se2": "4 V (1 at 2.56, 2 at 2.59 and 1 at 2.60 Å)", "S": "4 V at 2.39 to 2.50 Å"}, "lowest_mixture_of_other_formulas": [{"formula": "V3S4", "space_group": "C2/m", "share_of_atoms": 0.538, "formation_energy_eV_per_atom": -1.304, "structure_is_from": "the Materials Project"}, {"formula": "V5Se8", "space_group": "C2/m", "share_of_atoms": 0.345, "formation_energy_eV_per_atom": -0.98, "structure_is_from": "the Materials Project"}, {"formula": "V2Se9", "space_group": "C2/c", "share_of_atoms": 0.117, "formation_energy_eV_per_atom": -0.478, "structure_is_from": "the Materials Project"}], "energy_above_that_mixture_meV_per_atom": 8}, "structure": {"cell": {"a": 11.494, "b": 7.071, "c": 8.253, "beta": 133.52}, "sites": [["V", "2a", 0, 0, 0], ["V", "4h", 0, 0.2145, 0.5], ["V", "4i", 0.2441, 0, 0.9592], ["Se", "4i", 0.2235, 0, 0.6484], ["Se", "4i", 0.3058, 0, 0.3269], ["S", "8j", 0.0528, 0.2401, 0.8405]], "relaxed_in": "r²SCAN", "before_relaxation": {"source": "a calculated one, made by putting other elements into a structure from the Materials Project or the Crystallography Open Database and relaxing it with the learned potential PET-OMat", "space_group": "C2/m", "cell": {"a": 11.499, "b": 6.808, "c": 8.133, "beta": 134.03}, "sites": [["V", "2a", 0, 0, 0], ["V", "4h", 0, 0.198, 0.5], ["V", "4i", 0.2343, 0, 0.959], ["Se", "4i", 0.2327, 0, 0.6591], ["Se", "4i", 0.3053, 0, 0.3355], ["S", "8j", 0.047, 0.247, 0.8351]]}}, "notes_on_the_results": {"notes": ["Through its 2 Se and 4 S, V1 shares faces with 2 V, and corners with 12 V (V–S/Se–V 127 to 128°). Through its 4 Se and 2 S, V2 shares edges with 6 V, and corners with 4 V (V–S/Se–V 127 to 128°). Through its 2 Se and 4 S, V3 shares a face with 1 V, edges with 6 V, and corners with 2 V (V–S–V 128°).", "The band gap is direct, at a point near k = (1, 0.2, −0.5). Both edges of the gap belong to the majority spin. The valence bands are as high at the zone-boundary point k = (1, 0, −0.5), to within 0.01 eV. Here k is in the reciprocal axes of the conventional cell.", "Calculated moments can open a gap as narrow as this crystal's in one that is really a metal, as r²SCAN's do in TaSe₂, though a real gap may also be wider."]}, "run_times": {"relaxation_and_ground_state": ["The learned potential PET-OMat, first guess at the structure, which DFT may not use (13 atoms): 6 s on 4 vCPUs (AMD EPYC).", "r²SCAN single point, 6 runs (13 atoms): from 14 s (72 k-points, light settings) to 24 s (72 k-points, spin-polarised, light settings) on 4 vCPUs (AMD EPYC), summing to 1.9 min.", "r²SCAN single point, 25 runs (spin-polarised): from 9 s (13 atoms, 96 k-points, light settings) to 30 s (26 atoms, 90 k-points) on 16 vCPUs (AMD EPYC), summing to 6.7 min.", "r²SCAN relaxation, 2 runs (spin-polarised): 56 s (13 atoms, 192 k-points, 10 steps) and 65 s (26 atoms, 48 k-points, 6 steps) on 16 vCPUs (AMD EPYC).", "r²SCAN single point with band energies, 3 runs (13 atoms, 180 k-points, spin-polarised): from 18 s (bands at 15 k-points) to 35 s (bands at 173 k-points) on 16 vCPUs (AMD EPYC), summing to 86 s.", "Together these used 2.8 vCPU-hours."]}}